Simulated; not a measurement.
{"formula": "CoGaCr4S8", "space_group": "F-43m", "property": "band gap and magnetic moments under pressure", "method": {"name": "r²SCAN, from cells of slightly less and more volume with the shape and atoms relaxed, at 0 K", "program": "dft", "known_error": "In our tests of r²SCAN on nine mostly stiff crystals without moments, the gap's dE/d ln V was on average 1.0 eV from the measured one and its dE/dP 7 meV per GPa, though a soft crystal's error per GPa can be many times that, and those tests say nothing of a magnet's slopes."}, "notes": ["The remaining notes are on the crystal's structure and ground state.", "r²SCAN's large moments can open a gap in a chalcogenide or pnictide of Fe, Co or Ni that is really a metal, as FeSe is, though a real gap may also be over twice as wide.", "r²SCAN can choose the wrong magnetic order, or give one to a crystal that really has none."], "caution": "Some of these results are doubtful; see the notes after them.", "structure": {"cell": {"a": 9.946}, "sites": [["Co", "4a", 0, 0, 0], ["Ga", "4c", 0.25, 0.25, 0.25], ["Cr", "16e", 0.6284, 0.6284, 0.6284], ["S", "16e", 0.3832, 0.3832, 0.3832], ["S", "16e", 0.8674, 0.8674, 0.8674]], "relaxed_in": "r²SCAN", "starting_structure": "a guess, made by putting other elements into another crystal's structure, and relaxing or resizing it with learned potentials"}, "values": {"gap_slope_with_pressure_meV_per_GPa": 6.7, "gap_slope_with_log_volume_eV": -0.64, "least_direct_gap_slope_with_log_volume_eV": -0.7, "log_moment_slope_with_log_volume": 0.49, "hydrostatic_bulk_modulus_GPa": 95.1}, "ground_state": {"method": "r²SCAN", "program": "dft", "energy_above_hull_meV_per_atom": 0, "band_gap_eV": 0.44, "magnetic_order": "antiferromagnetic"}, "notes_on_the_results": {"notes": ["With 2% less and more volume (steps of 0.02 in ln V), and the shape and atoms relaxed, in the same magnetic order, the pressure changes by +1.99 and −1.82 GPa, which is a bulk modulus of 95.1 GPa.", "The r²SCAN gap changes by +11 meV when squeezed and by −15 meV when stretched, so dE/d ln V is −0.64 eV and dE/dP is 6.7 meV per GPa.", "The least direct gap changes by +12 meV when squeezed and by −16 meV when stretched, so its dE/d ln V is −0.70 eV and its dE/dP is 7.3 meV per GPa.", "The integral of the spin density's size, which is 1.11 μB per atom, changes by −0.98% when squeezed and by +0.97% when stretched, so d ln m/d ln V is 0.49.", "A slope of under 1 eV in the volume is within the method's error, so even its sign is unsure.", "The remaining notes are on the crystal's structure and ground state.", "In its magnetic order, a distortion strains the crystal by up to 0.4% and shifts atoms by up to 0.06 Å, which is averaged out in the structure that is given."]}, "run_times": {"this_property": ["r²SCAN relaxation in a fixed cell, 5 runs (28 atoms, 108 k-points, spin-polarised): from 29 s (1 step) to 67 s (5 steps) on 16 vCPUs (AMD EPYC), summing to 3.6 min.", "r²SCAN single point with band energies, 3 runs (28 atoms, 108 k-points, spin-polarised): from 24 s (bands at 10 k-points) to 47 s (bands at 28 k-points) on 16 vCPUs (AMD EPYC), summing to 1.7 min.", "Together these used 85 vCPU-minutes."]}}